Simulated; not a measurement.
{"formula": "CaLa3Pt8", "space_group": "R3m", "property": "Bader charges", "method": {"name": "r²SCAN, with Bader's analysis of the density", "program": "our DFT code", "known_error": "In our tests on over 100 crystals, our DFT code's and VASP's mean charges of an element differed by 0.01 e in the median, and by about 0.3 e at most, in perchlorates, where our DFT code's match a calculation with all the electrons."}, "notes": ["A Bader charge is not an oxidation state: in a salt it's usually smaller, and in an alloy it also counts how the atoms share the space.", "Our own script averages the atoms' charges, and gives any maximum of the density on a bond between two like atoms of a non-metal or metalloid to those atoms.", "Electrons between the atoms, as in an electride, count as an atom's unless the density has a maximum there.", "The values leave out spin–orbit coupling."], "values": {"mean_charges_e": {"Ca": 1.39, "La": 1.55, "Pt": -0.75}, "mean_basin_volumes_Å3": {"Ca": 12.7, "La": 19.7, "Pt": 20.5}}, "structure": {"cell": {"a": 5.502, "c": 26.968}, "sites": [["Ca", "3a", 0, 0, 0], ["La", "3a", 0, 0, 0.1234], ["La", "3a", 0, 0, 0.5025], ["La", "3a", 0, 0, 0.6291], ["Pt", "3a", 0, 0, 0.3142], ["Pt", "3a", 0, 0, 0.8138], ["Pt", "9b", 0.1662, 0.8338, 0.3968], ["Pt", "9b", 0.1664, 0.8336, 0.8976]], "relaxed_in": "r²SCAN", "starting_structure": "a calculated one from the Alexandria database"}, "ground_state": {"method": "r²SCAN", "program": "our DFT code", "energy_above_hull_meV_per_atom": 2, "magnetic_order": "none"}, "run_times": {"this_property": ["Our DFT code, r²SCAN single point with Bader charges (12 atoms, 500 k-points): 65 s on 4 vCPUs (AMD EPYC)."]}}